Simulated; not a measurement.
{"film": "amorphous InGaZnO₄ of low density (5.24 g/cm³)", "defect": "an oxygen vacancy", "method": "Plane-wave PAW DFT in VASP 6.6.1, with the potentials In_d, Ga_d_GW, Zn, O and H, at 450 eV, in a periodic amorphous cell of about 72 metal atoms, made self-consistent at the one k-point (¼, ¼, ¼). Each run begins with a rough one in PBEsol, which in a charged cell gives a BRMIX warning, as it starts from neutral atoms. Every run is a single point at a structure that r²SCAN relaxed in our DFT code, in a cell that a learned potential had quenched. A defect's structure is a minimum from a search about one site. It needn't be the lowest there, nor its charge the stable one. The cell has one defect for about 100 O, and a uniform background cancels any charge. Its O are matched to the perfect film's by the least movement, which also names any vacant site, and a distance from the defect is from the nearest of that site and its H. r²SCAN and LAK are meta-GGAs, and HSE06 is a screened hybrid. A quadrupole coupling, as NMR sees it, is C_Q = eQV_zz/h, where V_zz is the largest principal value in size of the electric field gradient at the nucleus, with the atoms at rest and no spin. η is that tensor's asymmetry, from 0 to 1, and near 1 the sign of C_Q means little. Q is 2.85783 for ²H, −25.58 for ¹⁷O, 772 for ¹¹⁵In, 107 for ⁷¹Ga and 122 for ⁶⁷Zn, in mb (Pyykkö, Mol. Phys. 116, 1328, 2018), the last good to 8%. The cores are frozen, so their polarisation is left out. The atoms described are any H, any hydroxyl's O, the nearest metal to any H on metal and, where electrons are trapped, the nearby metal or pair of metals whose spheres gain most s electrons in r²SCAN. Beside an H, those must also match the metals that hold the electrons in our DFT code. If that leaves no O or no metal, the most changed one is added, which is that within 4 Å whose 1s level the defect moves most, up or down. In, Ga and Zn count as bonded to O within 2.65, 2.35 and 2.5 Å, and to H within 2.45, 2.2 and 2.25, and H to O within 1.3.", "film's_making": "The film is modelled by 8 cubic, periodic and stoichiometric cells of 168 atoms, with no surface and no hydrogen of their own. A learned potential cooled each from a melt, at 10 K/ps from 1,900 to 700 K, in a swollen box that it then released, which left it less dense, with wider voids. r²SCAN relaxed the cells to zero pressure, though a cube keeps a shear stress of about 1 GPa, and aged them: it put a vacancy (neutral, and +2) or a proton at each O, or a hydride beside each metal atom, relaxed, undid that and relaxed again, and kept any form that was over 0.04 eV lower with no O–O or metal–metal bond. A wider search can still find lower ones. A sputtered or ALD film isn't made so, and its structure may differ.", "known_errors": "Against PySCF's r²SCAN with all electrons in 11 small molecules, the gradients at In, Ga and Zn were on average 10 to 12% too small with the usual potentials, and 2 to 4% with semicore ones, which free the next s and p shells. With either they were about 4% too small at O, and 3% too large at H. In four cells of amorphous InGaZnO₄, semicore potentials raised In's by 10%, Ga's by 9% and Zn's by 4%. No value here is corrected for that. In five defects' cells with the usual potentials, a cutoff of 600 eV or four k-points moved an element's in r²SCAN by under 1% on average. No larger cell was tried, and no second code has repeated a film.", "lab_check": "Against seven measured couplings of Zn, Ga and O in crystalline oxides and hydroxides, r²SCAN's median miss was 20%, which misses our bar of 15%, LAK's 20% and HSE06's 18%. r²SCAN's were 20 to 26% too small at three Ga, 43% at the one Zn, and up to 17% too large at three O. With semicore potentials, which we tried afterwards, its median miss was 18%. We found none at In or H, or in a film.", "series": "Quadrupole couplings: oxygen vacancies in amorphous InGaZnO₄ of low density (5.24 g/cm³)", "cell": {"name": "cell 8, site 78", "atoms_with_no_defect": "In24 Ga24 Zn24 O96", "side_Å": 13.34, "film's_density_g/cm³": 5.24}, "charge": "+2", "metals_about_the_vacant_site_in_the_perfect_film": "InGaZn", "atoms_within_4_Å_of_the_defect_or_described_below,_by_their_numbers_in_this_cell,_xyz_in_Å": "the vacant site: 0.00 0.00 0.00; In 9: 1.31 -0.13 -1.23; O 100: -0.64 0.55 -1.81; Zn 54: -1.18 1.78 -0.22; O 109: -2.08 0.11 0.73; O 116: 2.06 0.56 0.63; Ga 36: -1.34 -1.59 1.45; Zn 49: -2.36 -0.55 -1.33; O 101: 0.36 -2.33 1.48; O 141: -0.22 2.52 1.23; O 155: -1.72 -2.33 -0.23; O 118: 1.20 -2.12 -1.78; Zn 70: 0.20 -3.03 -0.48; Zn 67: -0.80 1.36 2.66; Zn 62: 1.50 -1.05 2.53; Zn 59: 1.80 2.57 1.35; O 134: 0.14 -0.09 3.43; O 160: -1.23 3.14 -1.62; O 103: 2.39 0.30 -2.92; Ga 41: -1.01 2.00 -3.08", "about_this_form": ["The film doesn't go back once this defect is undone, so its changes include a lasting rearrangement."], "nuclei": [{"nucleus": "¹⁷O of atom 116", "is": "the most changed O within 4 Å", "neighbours_(and_how_many_O_each_metal_has)": "In at 2.12 Å (4 O), In at 2.15 Å (5 O), Zn at 2.15 Å (4 O)", "from_the_defect_Å": 2.22, "in_the_perfect_film": "Zn at 1.86 Å (3 O), Zn at 1.89 Å (4 O), In at 2.05 Å (5 O)", "moved_from_there_Å": 1.52, "in_the_perfect_film_in_r²SCAN": {"C_Q_MHz": 5.27, "η": 0.44}, "C_Q_MHz": {"r²SCAN": -4.74, "LAK": -4.59, "HSE06": -4.96}, "η": {"r²SCAN": 0.89, "LAK": 0.83, "HSE06": 0.91}}, {"nucleus": "⁷¹Ga of atom 36", "is": "the most changed metal within 4 Å", "neighbours": "O at 1.80, 1.85, 1.87 and 1.99 Å; nearest metal Zn at 2.86 Å", "from_the_defect_Å": 2.53, "in_the_perfect_film": "O at 1.82, 1.84, 1.84 and 1.87 Å; nearest metal Zn at 3.02 Å", "moved_from_there_Å": 0.71, "in_the_perfect_film_in_r²SCAN": {"C_Q_MHz": -13.7, "η": 0.79}, "C_Q_MHz": {"r²SCAN": 33.7, "LAK": 33.8, "HSE06": 35.0}, "η": {"r²SCAN": 0.6, "LAK": 0.6, "HSE06": 0.61}}], "other_atoms_within_4_Å": {"columns": "the atom (and its neighbours), its distance from the defect in Å, C_Q in MHz in the perfect film in r²SCAN, the same here in r²SCAN, LAK and HSE06, and η here in r²SCAN", "rows": ["In 9 (4 O) 1.81 260 -146 -145 -157 0.55", "O 100 (InGaZn2, was InGaZn) 2.00 4.75 -3.45 -3.30 -3.58 0.99", "Zn 54 (4 O) 2.14 15.9 36.6 37.3 37.0 0.45", "O 109 (Ga2Zn2, was GaZn3) 2.21 -2.64 3.26 3.19 3.33 0.29", "Zn 49 (5 O, was 4 O) 2.76 18.0 21.2 21.6 21.5 0.29", "O 101 (InGaZn2, was InGaZn) 2.79 5.25 -2.69 -2.63 -2.81 0.39", "O 141 (InZn3) 2.81 1.69 1.78 1.65 1.84 0.73", "O 155 (Ga2Zn2, was Ga2Zn) 2.90 -4.98 -2.78 -2.54 -2.98 0.38", "O 118 (In2Zn) 3.01 5.74 6.09 5.59 6.36 0.63", "Zn 70 (4 O) 3.07 22.4 25.4 25.9 26.1 0.93", "Zn 67 (3 O, was 4 O) 3.09 37.9 47.6 48.4 48.3 0.23", "Zn 62 (3 O) 3.12 53.1 41.6 42.1 42.4 0.78", "Zn 59 (4 O) 3.41 35.2 41.2 41.8 41.2 0.24", "O 134 (Zn3) 3.44 3.07 5.10 4.85 5.18 0.24", "O 160 (GaZn3) 3.74 2.07 1.71 1.65 1.75 0.84", "O 103 (In2Ga) 3.78 5.70 5.94 5.50 6.21 0.16", "Ga 41 (4 O) 3.81 11.1 22.6 22.6 23.3 0.73"]}, "run_times": ["r²SCAN ground state, with core levels and field gradients, in VASP, 2 runs (167 to 168 atoms): 573 to 709 s each on 16 vCPUs (AMD EPYC).", "LAK ground state, with core levels and field gradients, in VASP (167 atoms): 739 s on 16 vCPUs (AMD EPYC).", "HSE06 ground state, with core levels and field gradients, in VASP (167 atoms): 4,503 s on 16 vCPUs (AMD EPYC)."]}